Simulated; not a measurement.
{"material": "amorphous As₄₆Te₅₄", "family": "infrared chalcogenide glasses", "design": {"base": "Te", "second": "As", "second_percent": 46, "third": null, "third_percent": 0, "fourth": null, "fourth_percent": 0}, "nominal_atomic_percent": {"As": 46.0, "Te": 54.0}, "method": "One cell of this glass. A learned potential (a NEP) made a melt of about 100 atoms at 1400 K. The DFT code then cooled it on r²SCAN+rVV10's own forces, from 1200 to 300 K at 14 K/ps under 0.3 GPa, at Γ, with large-core PAW datasets, a cutoff of 300 eV, a smearing of 0.15 eV, steps of 12 fs and a loose convergence of the electrons. It then relaxed the atoms and the volume at 0 K, with its usual datasets. One cell's values scatter about the glass's. The load was chosen to bring six trial glasses near their measured densities when a learned potential cooled them. So fast a quench leaves more disorder than a real glass has, and the composition may really crystallise or unmix. The DFT code calculated the cells in r²SCAN+rVV10 at Γ, without spin. A cell counts as relaxed if no force is over 0.15 eV/Å. A learned potential proposes how the ions follow a strain or a field, and directions in which it slides are pinned. That can leave one cell's modulus a fifth too high. The moduli are Voigt's averages, an upper bound. Neighbours are counted within 0.4 Å of the sum of their covalent radii but not across four-membered rings, and their means are over the atoms. The mean bond length averages each kind of bond's median. The formation energy is from the elements' crystals, in the same build and at the same cutoff but on their own k-meshes, with no correction. The electrons' responses are plain r²SCAN's. ε∞ and the Born charges are by perturbation theory, on a shifted 2×2×2 mesh. The spectrum is the DFT code's, of independent electrons on a 2×2×2 mesh, with the empty bands raised by HSE06's shift. Tauc's line is fitted where α is 100,000 to 400,000 per cm. The index is at 1550 nm, from that spectrum alone. The index leaves out the defects' absorption, below the Tauc gap or under 0.25 eV in r²SCAN. From that cut up to the foot of the range of Tauc's fit, or to 0.2 eV above the cut if that is higher, ε₂ is capped by a curve of Tauc's form, (1 − cut/E)², which is scaled to meet the spectrum there, so that ε₂ falls to zero with no step. That shape is a choice. The cut, and the share of ε₂ that the cap keeps, are the whole glass's. A nearly gapless cell's index can be a fifth from the others'. In plain r²SCAN this cell's gap is 0.64 eV at Γ, but 0.40 eV on the spectrum's mesh, so a gap at Γ overstates its band gap.", "check_against_measurements": "None of these values has been checked against measurements.", "atoms_in_the_cell": {"As": 46, "Te": 54}, "density_g_per_cm3": 5.224, "youngs_modulus_gpa": null, "mean_coordination": 2.5, "mean_bond_length_angstrom": 2.624, "formation_energy_ev_per_atom": 0.116, "static_dielectric_constant": 19.588, "refractive_index": 3.94, "tauc_gap_ev": 0.815, "bulk_modulus_gpa": null, "shear_modulus_gpa": null, "electronic_dielectric_constant": 14.277, "hse06_gap_between_levels_at_gamma_ev": 0.942, "failures": [], "structure_relaxed_by_dft": {"cubic_cell_side_angstrom": 14.866, "positions_angstrom": {"As": [[5.793, 2.048, 5.041], [11.044, 2.737, 8.676], [1.305, 13.111, 4.15], [11.078, 1.284, 2.99], [9.891, 5.906, 10.658], [2.487, 0.355, 3.553], [1.73, 9.846, 9.338], [8.154, 8.387, 8.884], [9.655, 2.617, 4.554], [8.898, 8.427, 2.228], [1.368, 14.66, 11.279], [8.807, 3.573, 7.872], [6.56, 6.764, 11.893], [8.65, 7.975, 11.285], [1.92, 10.484, 11.731], [6.361, 14.774, 14.653], [9.933, 12.17, 8.84], [3.775, 8.196, 6.054], [10.319, 13.222, 3.077], [1.002, 1.738, 4.995], [12.028, 3.381, 12.763], [5.396, 6.192, 2.968], [14.671, 11.747, 11.483], [5.461, 4.193, 14.43], [10.434, 4.955, 1.552], [14.439, 14.56, 5.337], [2.112, 2.192, 14.779], [3.222, 4.927, 2.801], [12.655, 8.129, 2.434], [12.85, 4.469, 10.686], [7.499, 12.323, 8.443], [6.211, 5.746, 9.64], [0.626, 13.25, 13.248], [5.797, 3.877, 6.726], [0.023, 8.767, 14.181], [2.329, 1.925, 7.092], [0.285, 1.727, 12.339], [11.538, 11.048, 2.636], [6.557, 9.779, 14.863], [10.689, 12.645, 5.608], [11.438, 4.992, 5.4], [12.011, 14.686, 10.652], [6.413, 10.128, 9.014], [8.116, 4.24, 10.186], [4.965, 8.679, 11.776], [10.618, 6.854, 3.123]], "Te": [[12.407, 3.54, 2.58], [9.748, 5.911, 7.221], [12.55, 2.857, 6.487], [4.177, 8.861, 14.324], [9.053, 10.618, 5.372], [14.496, 6.814, 3.794], [6.612, 10.698, 12.369], [0.501, 10.288, 1.448], [3.256, 4.215, 6.152], [8.001, 13.731, 12.794], [4.544, 3.769, 10.315], [8.261, 3.919, 2.672], [9.416, 1.338, 0.978], [8.033, 0.687, 5.429], [4.23, 2.769, 1.509], [4.138, 8.471, 3.403], [13.028, 11.43, 5.536], [6.478, 13.94, 10.165], [13.031, 6.977, 6.1], [4.576, 0.572, 6.862], [14.27, 2.414, 9.973], [1.698, 9.852, 5.993], [2.392, 6.197, 0.61], [10.383, 1.571, 11.771], [4.235, 12.224, 1.751], [14.576, 6.036, 11.918], [8.054, 11.893, 2.848], [3.146, 7.584, 9.356], [3.951, 13.929, 14.159], [13.096, 10.096, 12.768], [7.766, 7.35, 0.095], [3.759, 0.71, 11.654], [13.45, 12.236, 1.289], [10.796, 12.349, 11.311], [5.934, 13.636, 3.384], [2.993, 12.292, 5.933], [14.044, 7.803, 9.872], [10.155, 13.66, 0.112], [6.652, 2.131, 13.258], [10.084, 5.101, 13.159], [5.783, 9.878, 6.431], [6.395, 6.072, 5.435], [3.316, 11.821, 9.941], [13.772, 11.87, 8.153], [3.554, 4.821, 12.656], [0.856, 6.627, 7.995], [0.799, 0.525, 1.543], [10.367, 9.648, 8.21], [10.246, 9.97, 0.617], [0.195, 14.357, 7.829], [13.013, 7.046, 0.093], [0.487, 4.19, 0.521], [10.806, 0.145, 8.259], [13.45, 0.031, 13.53]]}}, "notes_on_the_results": {"why_null": "Values of youngs_modulus_gpa, bulk_modulus_gpa and shear_modulus_gpa that aren't known to be sound are left out."}, "run_times": ["melt and quench on a learned NEP in LAMMPS, and an anneal on PET-MAD-S 1.6, of which only 4 hot melts are used here, 6 runs (100 atoms): 926 to 1,060 s each on 4 vCPUs (AMD EPYC).", "r²SCAN+rVV10 dynamics in the DFT code, for one of a quench's four stages, 16 runs (100 atoms): 154 to 243 s each on one H100.", "r²SCAN+rVV10 relaxation, 4 runs (100 atoms): 200 to 348 s each on 8 vCPUs (Intel Xeon).", "r²SCAN optical spectrum and HSE06 levels in the DFT code, 4 runs (100 atoms): 124 to 478 s each on 16 vCPUs (AMD EPYC, Intel Xeon).", "r²SCAN+rVV10 elastic constants in the DFT code, with the ions' moves proposed by the learned potential PET-MAD-S 1.6, 4 runs (100 atoms): 208 to 424 s each on 16 vCPUs (AMD EPYC, Intel Xeon).", "r²SCAN response to a field in the DFT code, 4 runs (100 atoms): 22 to 36 s each on one H100.", "r²SCAN+rVV10 force constants in the DFT code, along moves proposed by the learned potential PET-MAD-S 1.6, 4 runs (100 atoms): 155 to 231 s each on 16 vCPUs (AMD EPYC, Intel Xeon)."]}